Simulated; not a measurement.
{"film": "hydrogenated amorphous silicon, with 10% H", "guest": "Cd", "charge": "0", "method": "Plane-wave PAW DFT in our DFT code, at Γ, in fixed periodic cells with one added atom of the guest. Many starts were proposed by a learned potential, and r²SCAN found every structure here, with a cutoff of 330 eV, coarse grids and a held total spin. Energies are single points at those structures, with a free spin and the program's search for lower electronic states, in r²SCAN, r²SCAN+rVV10 and PBEsol at 570 eV, and in HSE06 and DD-PBE0 at 510 eV. (The cutoffs are smooth, and the program's warnings quote their upper ends, 10% higher.) Another method may prefer another site, spin or path than r²SCAN's. DD-PBE0 is PBE0 with 1/ε∞ of exact exchange, here 0.09. A full shell with a wide gap was tested for a magnetic state only in r²SCAN. There is no spin–orbit coupling, and no thermal or zero-point term. A cell's highest filled and lowest empty Kohn–Sham levels are given where they lie at the guest, shifted for its images, which can put them outside the gap.", "cells": "The film is modelled by 6 periodic cells, with no surface, which were chosen from 20 for a low energy, a wide gap and few dangling bonds. First learned NEP potentials quenched them from the melt at a median rate of about 20 K/ps and a chosen density, with springs against gas molecules, and the learned PET-MAD-S 1.6 annealed those. r²SCAN, in an earlier build of our DFT code, then aged each by keeping whichever of over 100 local disturbances lowered it, and r²SCAN+rVV10 relaxed it to zero stress. This record uses 3 of them.", "check_against_measurements": "This has only loose comparisons, with trap-limited diffusion in amorphous silicon without hydrogen. r²SCAN's barriers of Cu⁺, Ag⁺ and Li⁺ are 9%, 27% and 41% under those, and neutral Au's is 29% over. In the method's main check, which it missed, singly charged ions' barriers in SiO₂ and As₂Se₃ were about a quarter too low.", "known_errors": "Cells' barriers scatter by a median 21% of their mean. A missed chain leaves a barrier too high, and a missed site too low. Searched twice as hard from another seed, 11 barriers under 2.8 eV moved by a mean of 7% (37% at worst). Higher ones are usually too high: 11 moved by a mean of 12% (39% at worst), mostly downwards. The RPA, at r²SCAN's structures, differed from 113 full shells' barriers by a mean of 4%, and VASP's r²SCAN from 14 barriers by 1%. In cells four times as large, 9 barriers at charge +1 moved by a mean of 1.4%, and 3 other saddles weren't found again. Real films have rarer and deeper traps, and other defects, than a few small cells do.", "film_alone": {"atoms_in_a_cell": {"H": 12, "Si": 108}, "density_g_per_cm3": 2.16, "r²SCAN_permittivity_at_Γ_as_a_median_of_three_cells": {"static": 11.52, "optical": 11.04}, "gap_at_Γ_eV": {"r²SCAN": 1.27, "r²SCAN+rVV10": 1.26, "PBEsol": 1.04, "HSE06": 1.65, "DD-PBE0": 1.51}}, "definitions": "A cell's barrier is the highest top on the lowest chain of hops found that takes the guest from its lowest site to a site at least 10 Å away, and counts from the lowest site. The search, in r²SCAN, pulled the guest from the low sites in many directions, ran elastic bands between some of them, converged the saddles that mattered, and relaxed to both sides of each. The other methods were run only at the first site and r²SCAN's one or two highest tops, so they can miss their own highest. It's that atom's own barrier, with no field and no other defect. The charge is the whole cell's, and the barrier has no correction for its images. The film's strain energy is that of its atoms as they stand, with the guest taken away, over the untouched film. Its lasting change compares the last site with the first, each emptied and relaxed. Two of the film's atoms count as bonded up to 0.33 Å over their covalent radii's sum, unless both are Si, Ge, B or P and they share two or more N, O or C neighbours. A bond is listed as broken or made only if their distance also changes by over 0.5 Å, and a metal's contacts with metals, Si or Ge aren't listed.", "this_charge's_mean_energy_over_the_stablest_at_mid-gap_eV": {"r²SCAN": 0.0, "HSE06": 0.0}, "methods_spread_percent_of_r²SCAN's": 19, "methods_agree_on_the_cells'_order": true, "rates": {"about": "log₁₀ of the rate a second of such a move, from each method's mean barrier, with an assumed prefactor of 10¹³ a second, no field, and the film and the charge unchanged. An error of 0.2 eV is 1.5 powers of ten at 400 °C.", "100 °C": {"r²SCAN": -18.9, "r²SCAN+rVV10": -18.6, "PBEsol": -12.8, "HSE06": -19.0, "DD-PBE0": -16.7, "r²SCAN's_slowest_and_fastest_cells": [-27.8, -13.2]}, "400 °C": {"r²SCAN": -4.7, "r²SCAN+rVV10": -4.5, "PBEsol": -1.3, "HSE06": -4.7, "DD-PBE0": -3.5, "r²SCAN's_slowest_and_fastest_cells": [-9.6, -1.5]}}, "by_cell": {"cell 1": {"search": "85 pulls and 10 bands met 56 sites and 1 converged saddles, in 6,319 force calls, of which the last 4,139 gained little or nothing.", "r²SCAN": {"lowest_site": {"film's_bonds_changed": {"broken": {"Si–Si": 2}, "made": {"Si–Si": 1}}, "neighbours_Å": "Si 2.60, Si 2.64, Si 2.65, Si 2.88", "cell's_moment_μB": 0, "film's_strain_energy_eV": 1.21, "atoms_within_3.6_Å_of_the_guest_xyz": "Si 0.52 1.59 1.99; Si -1.48 -1.69 1.40; Si -0.06 -1.49 -2.19; Si -2.85 0.05 0.43; Si -2.28 2.16 -0.63; Si 2.54 0.39 2.05; Si -1.19 1.96 -2.68; Si 1.71 -2.86 -1.35"}, "highest_top": {"distance_from_the_lowest_site_Å": 4.7, "film's_bonds_changed_since_then": {"broken": {"Si–Si": 3}, "made": {"Si–Si": 3}}, "neighbours_Å": "Si 2.44, Si 2.50, Si 2.75, Si 2.98", "cell's_moment_μB": 0, "film's_strain_energy_eV": 3.12, "atoms_within_3.6_Å_of_the_guest_xyz": "Si 0.93 1.93 -1.17; Si -0.46 -2.22 1.07; Si -0.82 -0.26 2.61; Si 1.91 -2.15 0.75; Si 3.01 -0.07 1.12; H 1.24 -0.40 -3.12; Si -2.31 1.74 1.86; Si 2.20 0.66 -2.66"}, "hops": [{"top_eV": 1.1, "top_is": "the highest point of a pull or a band, as no saddle converged", "neighbours_at_the_top_Å": "Si 2.44, Si 2.45, Si 2.76", "next_site_eV": 0.62, "neighbours_there_Å": "Si 2.49, Si 2.50, Si 2.66, Si 2.84, Si 3.11, Si 3.15", "guest_moves_Å": 2.1, "film's_largest_move_Å": 1.4}, {"top_eV": 1.03, "top_is": "the highest point of a pull or a band, as no saddle converged", "neighbours_at_the_top_Å": "Si 2.47, Si 2.62, Si 2.63, Si 2.83, Si 2.96, Si 2.99, Si 3.04, Si 3.06", "next_site_eV": 0.68, "neighbours_there_Å": "Si 2.44, Si 2.65, Si 2.72, Si 2.84, Si 2.88, Si 2.90, Si 3.02, Si 3.03", "guest_moves_Å": 0.6, "film's_largest_move_Å": 1.5}, {"top_eV": 2.11, "neighbours_at_the_top_Å": "Si 2.44, Si 2.50, Si 2.75, Si 2.98", "next_site_eV": 0.27, "neighbours_there_Å": "H 2.02, Si 2.56", "guest_moves_Å": 5.1, "film's_largest_move_Å": 0.5, "lesser_sites_passed": 1}, {"top_eV": 1.36, "top_is": "the highest point of a pull or a band, as no saddle converged", "neighbours_at_the_top_Å": "H 2.20, H 2.22, H 2.33", "next_site_eV": 1.07, "neighbours_there_Å": "Si 3.09", "guest_moves_Å": 3.8, "film's_largest_move_Å": 0.7}, {"top_eV": 1.35, "top_is": "a site with next to no barrier beside it", "neighbours_at_the_top_Å": "Si 2.70, Si 2.88, Si 2.94, Si 2.95, Si 3.06, Si 3.08, Si 3.09", "next_site_eV": 1.35, "neighbours_there_Å": "Si 2.70, Si 2.88, Si 2.94, Si 2.95, Si 3.06, Si 3.08, Si 3.09", "guest_moves_Å": 2.4, "film's_largest_move_Å": 0.2}], "film's_bonds_changed_at_the_end": {"broken": {"Si–Si": 1}, "made": {"Si–Si": 2}}, "lasting_change_in_the_film_eV": -1.04}}, "cell 2": {"search": "4 paths that a learned potential proposed, 262 pulls (34 of them drawing together atoms of the film that had lost a bond) and 21 bands met 99 sites and 0 converged saddles, in 19,545 force calls, of which the last 4,579 gained little or nothing.", "r²SCAN": {"lowest_site": {"film's_bonds_changed": {"broken": {"Si–Si": 4}, "made": {"Si–Si": 3}}, "neighbours_Å": "Si 2.55, Si 2.58", "cell's_moment_μB": 0, "film's_strain_energy_eV": 1.97, "atoms_within_3.6_Å_of_the_guest_xyz": "Si -2.23 0.57 1.10; Si 1.71 -0.67 -1.82; H 0.70 2.55 0.03; H 0.97 0.12 2.86; Si 0.72 2.57 -1.47; Si -2.92 -1.30 -0.10; H 0.69 -2.62 1.82; Si -1.28 1.87 -2.38; H 0.79 2.34 2.18; Si 0.67 -3.22 0.45; H 3.23 0.73 0.46; Si -2.64 -0.09 -2.06"}, "highest_top": {"distance_from_the_lowest_site_Å": 8.8, "film's_bonds_changed_since_then": {"broken": {"Si–Si": 4}, "made": {"Si–Si": 4}}, "neighbours_Å": "Si 2.72, Si 2.77, Si 2.78, Si 2.78, Si 2.84, Si 2.85, Si 2.85, Si 2.88, Si 3.02", "cell's_moment_μB": 0.0, "guest's_Hirshfeld_moment_μB": 0.04, "film's_strain_energy_eV": 0.94, "atoms_within_3.6_Å_of_the_guest_xyz": "Si -2.18 -1.03 -1.25; Si 1.42 -0.18 -2.38; Si -1.91 1.89 -0.70; Si -0.16 -1.43 2.38; Si 0.11 0.99 2.65; Si 0.95 2.52 0.92; Si -1.61 -2.25 0.70; Si 1.76 1.93 -1.21; Si 1.56 -2.41 0.91; Si -0.65 -0.88 -3.09; Si 2.34 -1.97 -1.30"}, "hops": [{"top_eV": 1.42, "top_is": "the highest point of a pull or a band, as no saddle converged", "neighbours_at_the_top_Å": "Si 2.40, Si 2.50, Si 2.54", "next_site_eV": 0.75, "neighbours_there_Å": "Si 2.54, Si 2.56, Si 2.87, Si 3.03", "guest_moves_Å": 4.5, "film's_largest_move_Å": 1.8, "lesser_sites_passed": 1}, {"top_eV": 1.69, "top_is": "the highest point of a pull or a band, as no saddle converged", "neighbours_at_the_top_Å": "Si 2.55, Si 2.57, Si 2.85, Si 3.00", "next_site_eV": 0.89, "neighbours_there_Å": "Si 2.52, Si 2.56, Si 2.93, Si 3.07, Si 3.09", "guest_moves_Å": 0.3, "film's_largest_move_Å": 1.4, "lesser_sites_passed": 1}, {"top_eV": 1.75, "top_is": "the highest point of a pull or a band, as no saddle converged", "neighbours_at_the_top_Å": "Si 2.69, Si 2.85, Si 2.93, Si 2.96, Si 2.98, Si 3.09, Si 3.09", "next_site_eV": 1.25, "neighbours_there_Å": "Si 2.56, Si 2.78, Si 2.78, Si 2.98, Si 3.09, Si 3.10, Si 3.11", "guest_moves_Å": 2.0, "film's_largest_move_Å": 1.6}, {"top_eV": 1.49, "top_is": "the highest point of a pull or a band, as no saddle converged", "neighbours_at_the_top_Å": "Si 2.56, Si 2.81, Si 2.88, Si 2.94, Si 3.00, Si 3.07, Si 3.08", "next_site_eV": 0.09, "neighbours_there_Å": "Si 2.86, Si 2.91, Si 3.13", "guest_moves_Å": 0.7, "film's_largest_move_Å": 1.3}, {"top_eV": 1.09, "top_is": "the highest point of a pull or a band, as no saddle converged", "neighbours_at_the_top_Å": "Si 2.57, Si 2.83, Si 2.94, Si 2.97", "next_site_eV": 0.78, "neighbours_there_Å": "Si 2.44, Si 2.62, Si 2.77, Si 2.89, Si 3.13, Si 3.15", "guest_moves_Å": 2.6, "film's_largest_move_Å": 1.4, "lesser_sites_passed": 1}, {"top_eV": 1.94, "top_is": "the highest point of a pull or a band, as no saddle converged", "neighbours_at_the_top_Å": "Si 2.72, Si 2.77, Si 2.78, Si 2.78, Si 2.84, Si 2.85, Si 2.85, Si 2.88, Si 3.02", "next_site_eV": 0.72, "neighbours_there_Å": "Si 2.75, Si 2.79, Si 2.85, Si 2.85, Si 2.92, Si 3.01, Si 3.14", "guest_moves_Å": 3.9, "film's_largest_move_Å": 1.4, "lesser_sites_passed": 1}], "film's_bonds_changed_at_the_end": {"broken": {"Si–Si": 3}, "made": {"Si–Si": 4}}, "lasting_change_in_the_film_eV": -1.42}}, "cell 3": {"search": "6 paths that a learned potential proposed, 146 pulls (23 of them drawing together atoms of the film that had lost a bond) and 9 bands met 107 sites and 1 converged saddles, in 15,487 force calls, of which the last 7,672 gained little or nothing.", "r²SCAN": {"lowest_site": {"film's_bonds_changed": {"broken": {"Si–Si": 2}, "made": {"Si–Si": 1}}, "neighbours_Å": "Si 2.57, Si 2.58, Si 2.90", "cell's_moment_μB": 0, "film's_strain_energy_eV": 0.75, "atoms_within_3.6_Å_of_the_guest_xyz": "Si -1.56 1.20 -1.65; Si 2.22 -0.65 -1.15; H -1.84 -0.98 1.71; Si 0.58 0.75 2.74; H -0.37 1.63 -2.49; Si -1.76 0.09 2.77; Si 1.05 2.84 1.51"}, "highest_top": {"distance_from_the_lowest_site_Å": 7.2, "film's_bonds_changed_since_then": {"made": {"Si–Si": 1}}, "neighbours_Å": "Si 2.58, Si 2.59, Si 2.60, Si 2.65, Si 2.72, Si 2.73, Si 2.82, Si 2.91", "cell's_moment_μB": 0, "film's_strain_energy_eV": 1.05, "atoms_within_3.6_Å_of_the_guest_xyz": "Si -0.24 1.57 2.04; Si -2.28 -0.03 -1.23; Si 1.71 -1.57 -1.16; Si -0.28 -1.21 -2.33; Si -0.33 -0.84 2.57; Si 0.65 -2.49 0.89; Si 2.81 0.24 0.00; Si -2.07 2.04 0.16; Si 2.08 1.99 1.45; H 1.59 1.80 -2.60"}, "hops": [{"top_eV": 1.4, "top_is": "the highest point of a pull or a band, as no saddle converged", "neighbours_at_the_top_Å": "H 2.25, H 2.33, Si 3.13, Si 3.15, Si 3.15", "next_site_eV": 1.12, "neighbours_there_Å": "H 2.29, Si 2.83, Si 3.09", "guest_moves_Å": 4.0, "film's_largest_move_Å": 2.3, "lesser_sites_passed": 1}, {"top_eV": 3.02, "top_is": "the highest point of a pull or a band, as no saddle converged", "neighbours_at_the_top_Å": "Si 2.58, Si 2.59, Si 2.60, Si 2.65, Si 2.72, Si 2.73, Si 2.82, Si 2.91", "next_site_eV": 1.7, "neighbours_there_Å": "Si 2.50, Si 2.67, Si 2.75, Si 2.83, Si 2.87, Si 3.02, Si 3.14", "guest_moves_Å": 5.5, "film's_largest_move_Å": 1.2, "lesser_sites_passed": 1}, {"top_eV": 2.91, "top_is": "the highest point of a pull or a band, as no saddle converged", "neighbours_at_the_top_Å": "Si 2.50, Si 2.67, Si 2.76, Si 2.83, Si 2.88, Si 3.02, Si 3.15", "next_site_eV": 2.04, "neighbours_there_Å": "Si 2.50, Si 2.68, Si 2.76, Si 2.83, Si 2.88, Si 3.00", "guest_moves_Å": 0.1, "film's_largest_move_Å": 1.2}, {"top_eV": 2.39, "top_is": "the highest point of a pull or a band, as no saddle converged", "neighbours_at_the_top_Å": "Si 2.50, Si 2.66, Si 2.76, Si 2.84, Si 2.86, Si 3.01, Si 3.10", "next_site_eV": 1.74, "neighbours_there_Å": "Si 2.51, Si 2.69, Si 2.74, Si 2.89, Si 2.92, Si 3.03, Si 3.04, Si 3.04, Si 3.12", "guest_moves_Å": 0.2, "film's_largest_move_Å": 1.1}, {"top_eV": 3.0, "top_is": "the highest point of a pull or a band, as no saddle converged", "neighbours_at_the_top_Å": "Si 2.52, Si 2.54, Si 2.77, Si 2.91, Si 2.95, Si 2.97, Si 3.00, Si 3.04, Si 3.11", "next_site_eV": 1.34, "neighbours_there_Å": "Si 2.72, Si 2.76, Si 2.76, Si 2.88, Si 2.91, Si 2.94, Si 2.96, Si 3.04, Si 3.08, Si 3.10, Si 3.13", "guest_moves_Å": 2.9, "film's_largest_move_Å": 1.2}], "film's_bonds_changed_at_the_end": {"broken": {"Si–Si": 1}, "made": {"Si–Si": 2}}, "lasting_change_in_the_film_eV": -1.2}}}, "doubts": ["Some of these results are doubtful; see the notes after them."], "notes_on_the_results": {"doubts": ["At the highest top in cell 2, the program questions the state or energy in HSE06 and DD-PBE0 (gap_may_close).", "The highest top in cell 2 is the highest point of a pull or a band, as no saddle converged, so it's rough.", "At the highest top in cell 3, in r²SCAN, r²SCAN+rVV10, PBEsol, HSE06 and DD-PBE0, an electron lies in the film, away from the guest.", "The highest top in cell 3 is the highest point of a pull or a band, as no saddle converged, so it's rough."]}, "run_times": ["further relaxations at one charge, in r²SCAN at the searches' cutoff, in our DFT code, 3 runs (121 atoms): 120 to 142 s each on one H100.", "a stretch of the search for hops, in r²SCAN at the searches' cutoff, in our DFT code, 6 runs (121 atoms): 329 to 856 s each on one H100.", "bands that could complete a lower chain, in r²SCAN at the searches' cutoff, in our DFT code, 3 runs (121 atoms): 27 to 57 s each on one H100.", "single points in r²SCAN, with the search for lower states, in our DFT code, 12 runs (120 to 121 atoms): 155 to 1,873 s each on 8 vCPUs (AMD EPYC 9755).", "single points in r²SCAN, then r²SCAN+rVV10, then PBEsol, with the search for lower states, in our DFT code, 8 runs (121 atoms): 176 to 516 s each on 8 vCPUs (AMD EPYC 9755).", "single points in HSE06, then DD-PBE0, with the search for lower states, in our DFT code, 8 runs (121 atoms): 26 to 42 s each on one H100.", "relaxations of the film with the guest taken out, in r²SCAN at the searches' cutoff, in our DFT code, 3 runs (120 atoms): 1,972 to 5,161 s each on 4 vCPUs (AMD EPYC 9755).", "searches for saddles and their ends with a learned potential, and not DFT, 4 runs (121 atoms): 315 to 396 s each on one shared H100.", "saddles from proposed paths, in r²SCAN at the searches' cutoff, in our DFT code, 2 runs (121 atoms): 144 to 466 s each on one H100."]}